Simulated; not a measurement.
{"formula": "SnGeSe4", "space_group": "P-42c", "property": "relaxed structure and formation energy", "method": {"name": "r²SCAN+rVV10", "program": "dft", "known_error": "On compounds with a large volume per atom in our tests, it missed measured formation enthalpies by 0.06 eV per atom and volumes by 1.7% on average. Its competing phases and elements may have used any of our builds. Put on one zero, their energies agreed within 0.13 meV per atom in nine of ten, but about one magnetic run in fifty ended in another state."}, "notes": ["A learned potential took the relaxation's first steps, and DFT finished it. No distortion of lower symmetry was looked for, except any that an order of spins or orbitals brings, so the crystal may be unstable against one.", "The values with spin–orbit coupling rest on a further run, with no atom moved. All the others leave it out.", "The hull is built from a list of measured and predicted phases of these elements, in the same method. Most of those were relaxed by a learned potential and then loosely by DFT, which in a few left the potential's cell as it was.", "The formation energy is relative to grey Sn, diamond Ge and trigonal Se.", "Our list of phases has no other structure of this formula, so none was compared."], "caution": "Some of these results are doubtful; see the notes after them.", "structure": {"cell": {"a": 5.866, "c": 9.937}, "sites": [["Sn", "2e", 0, 0, 0], ["Ge", "2b", 0.5, 0, 0.25], ["Se", "8n", 0.2611, 0.2757, 0.6258]], "relaxed_in": "r²SCAN+rVV10", "before_relaxation": {"source": "a calculated one from the Alexandria database", "space_group": "P-42c", "cell": {"a": 6.071, "c": 9.974}, "sites": [["Sn", "2e", 0, 0, 0], ["Ge", "2b", 0.5, 0, 0.25], ["Se", "8n", 0.2529, 0.278, 0.6237]]}}, "values": {"formation_energy_eV_per_atom": -0.333, "energy_above_hull_meV_per_atom": 39, "cohesive_energy_eV_per_atom": 3.39, "band_gap_eV": 0.81, "gap_is_direct": true, "least_direct_gap_eV": 0.81, "density_g_per_cm3": 4.93, "volume_Å3_per_atom": 28.49, "magnetic_order": "none", "formation_energy_with_spin_orbit_eV_per_atom": -0.332, "band_gap_with_spin_orbit_eV": 0.77, "least_direct_gap_with_spin_orbit_eV": 0.77, "dimensions_of_bonding": 3, "is_polar": false, "nearest_neighbours_Å": {"Ge–Se": 2.37, "Sn–Se": 2.55}, "neighbours": {"Sn": "4 Se at 2.55 Å [SnSe₄ tetrahedron, angles 104 to 121°]", "Ge": "4 Se at 2.37 Å [GeSe₄ tetrahedron, angles 99 to 117°]", "Se": "1 Ge at 2.37 Å and 1 Sn at 2.55 Å (Ge–Se–Sn 103°)"}, "shortest_distances_of_other_pairs_Å": {"Sn–Ge": 3.84}, "lowest_mixture_of_other_formulas": [{"formula": "GeSe2", "space_group": "I-42d", "share_of_atoms": 0.5, "formation_energy_eV_per_atom": -0.301, "structure_is_from": "the Materials Project"}, {"formula": "SnSe2", "space_group": "P-3m1", "share_of_atoms": 0.5, "formation_energy_eV_per_atom": -0.443, "structure_is_from": "the Materials Project"}], "energy_above_that_mixture_meV_per_atom": 39}, "notes_on_the_results": {"notes": ["Through its 4 Se, Sn shares corners with 4 Ge. Through its 4 Se, Ge shares corners with 4 Sn.", "No moments survive from a start with parallel spins.", "The band gap is direct, at Γ.", "At its size, the gap in r²SCAN+rVV10 is typically 20 to 40% too narrow, by our tests, and can be under half the real one."]}, "run_times": {"relaxation_and_ground_state": ["The learned potential PET-MAD, first guess at the structure, which DFT may not use (12 atoms): 14 s on 4 vCPUs (AMD EPYC).", "r²SCAN+rVV10 single point, 3 runs (12 atoms): from 24 s (36 k-points, spin-polarised) to 45 s (36 k-points) on 4 vCPUs (AMD EPYC), summing to 98 s.", "r²SCAN+rVV10 relaxation (12 atoms, 75 k-points, 5 steps): 11 s on 16 vCPUs (AMD EPYC).", "r²SCAN+rVV10 single point with band energies (12 atoms, 64 k-points, bands at 63 k-points): 21 s on 16 vCPUs (AMD EPYC).", "r²SCAN+rVV10 single point with band energies (12 atoms, 64 k-points, bands at 3 k-points): 22 s on 4 vCPUs (AMD EPYC).", "r²SCAN+rVV10+SOC single point with band energies (12 atoms, 36 k-points, bands at 10 k-points): 35 s on 16 vCPUs (AMD EPYC).", "Together these used 27 vCPU-minutes."]}}